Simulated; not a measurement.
{"material": "LiIrGa2", "space_group": "Fm-3m (225)", "method": "Plane-wave PAW DFT in our DFT code, on a perfect, fully ordered crystal, which may really be disordered, or stable only at another pressure or temperature. The main method, r²SCAN, relaxed it at 0 K within its space group, and searched its primitive cell for a lower electronic or magnetic state. Its Fermi surface is in r²SCAN, PBEsol, LAK (the meta-GGA of Lebeda, Aschebrock and Kümmel), HSE06 and r²SCAN with spin–orbit coupling, all from that structure and any moments, with no further search. Spin–orbit coupling is left out unless it's named. The interpolated bands were cut into sheets at a row of energies, for a thermal mean at 295 K, and Chambers's formula was summed over the electrons' semiclassical orbits on them, without magnetic breakdown. Except in any section on phonons, the scattering isn't calculated. Every state is assumed to have either the same mean free path λ or the same relaxation time, whose size then cancels from the weak-field Hall coefficient.", "definitions": "The Hall tensor R is that of E = (R B) × J, and is negative for electrons. Its mean is a third of its trace. The Hall density is 1/|eR|, from that mean, and counts the carriers only for a single round pocket. ρλ is the resistivity times an equal path, and its mean is that of the mean conductivity. The Hall mobility is the size of the mean R over the mean resistivity, so in an anisotropic metal it mixes directions. It's left out where the anisotropy is extreme, or puts it above the mobility for every choice of axes. The ballistic conductance is per area of the named plane. x lies along a, y in the plane of a and b, and z at right angles to both.", "tests": "Our tests, as shares of a Hall tensor's largest component (or of 0.5e-10 m³/C, if that is more), for assumed scattering: in the main method, finer meshes and sheets moved about 4,000 metals' tensors at 0 K by a median 0.3%, about one in 100 by over 10%, and the worst by 56%. Our own sum over the triangles stands in for the orbits where the usual sheets failed, where ρλ differs over tenfold between directions, or where the tensors at 0 and 295 K lie very far apart. In PBEsol, VASP with BoltzTraP2 repeated 131 cells of up to 8 atoms within a median 2.5% for equal paths and 5% for equal times, though a tenth were over about 20% off, and the worst 73%. The finer settings moved the mean transverse magnetoresistance at 100 T nm by a median 0.3% of itself and up to 20%, where it's over 0.001%. HSE06's k-mesh is twice as coarse as the others', and neither it nor the phonons' meshes were tested.", "lab_check": "Our Hall coefficients missed their lab check, which was fixed beforehand for equal paths. In 15 nonmagnetic compounds at room temperature, two of them silicides and none an aluminide, the main method's differed from the measured ones by a median 59%, with one sign wrong, and 5 of 14 elements' signs were wrong too. For equal times the compounds' differed by 57%, with no sign wrong. With the phonons' own scattering they differed by 39%, with no sign wrong, in the 14 that gave a value. Most of the measurements are of films or were read off figures, and three doubtful ones were left out. Other studies of three of our worst misses, which we looked for only afterwards, differ from those used by up to tenfold and lie nearer to ours, so these figures may overstate our errors up to twofold.", "series": ["Crystals in Fm-3m with 2 Ga, 1 Li and 1 X in the primitive cell: Hall coefficients", "Crystals in Fm-3m with 1 Ir, 1 Li and 2 X in the primitive cell: Hall coefficients"], "doubts": ["Some of these results are doubtful; see the notes after them."], "with_the_phonons'_scattering": {"method": "The linearised Boltzmann equation was solved at 295 K, at each functional's own 0 K lattice and without spin–orbit coupling, with harmonic phonons and their couplings from density-functional perturbation theory. It leaves out thermal expansion, anharmonicity, defects and all other scattering. The mean free path is ρλ over the resistivity, averaged over three axes.", "by_method": {"r²SCAN": {"Hall_coefficient_1e-10_m3_C": 1.26, "resistivity_uohm_cm": 17.5, "mean_free_path_nm": 4.72, "Hall_mobility_cm2_V_s": 7.2, "cell_lengths_A": [6.028, 6.028, 6.028]}, "PBEsol": {"Hall_coefficient_1e-10_m3_C": 1.09, "resistivity_uohm_cm": 16.7, "mean_free_path_nm": 4.84, "Hall_mobility_cm2_V_s": 6.5, "cell_lengths_A": [6.014, 6.014, 6.014]}, "RPBE": {"Hall_coefficient_1e-10_m3_C": 1.17, "resistivity_uohm_cm": 20.0, "mean_free_path_nm": 4.14, "Hall_mobility_cm2_V_s": 5.8, "cell_lengths_A": [6.143, 6.143, 6.143]}}, "the_resistivity's_lab_check": "This method missed its lab check. At room temperature the main method differed from the measured phonon-limited resistivities of 10 compounds by a factor of 1.6 on average (7 too low). Studies of one compound can differ by 70%. It differed from 16 less certain values, most of which include defects' resistance, by a factor of 1.9 on average (15 too low)."}, "Hall_coefficient_at_295_K_for_assumed_scattering_1e-10_m3_C": {"r²SCAN": {"equal_mean_free_paths": 0.4, "equal_relaxation_times": 1.06}, "PBEsol": {"equal_mean_free_paths": 0.279, "equal_relaxation_times": 0.949}, "LAK": {"equal_mean_free_paths": 0.562, "equal_relaxation_times": 1.11}, "HSE06": {"equal_mean_free_paths": 0.578, "equal_relaxation_times": 1.05}, "r²SCAN with spin–orbit coupling": {"equal_mean_free_paths": 0.436, "equal_relaxation_times": 1.07}}, "its_mean_for_equal_paths": {"sign": "All 5 methods with a value have it positive, though they share that assumption.", "range_across_methods_1e-10_m3_C": 0.299, "as_percent_of_their_mean_size": 66.0}, "from_that_mean": {"r²SCAN": {"sign": "as of holes", "Hall_density_1e22_per_cm3": 15.6, "Hall_density_per_atom": 2.14, "Hall_mobility_for_each_nm_of_path_cm2_V_s": 0.483}, "PBEsol": {"sign": "as of holes", "Hall_density_1e22_per_cm3": 22.4, "Hall_density_per_atom": 3.06, "Hall_mobility_for_each_nm_of_path_cm2_V_s": 0.345}, "LAK": {"sign": "as of holes", "Hall_density_1e22_per_cm3": 11.1, "Hall_density_per_atom": 1.52, "Hall_mobility_for_each_nm_of_path_cm2_V_s": 0.666}, "HSE06": {"sign": "as of holes", "Hall_density_1e22_per_cm3": 10.8, "Hall_density_per_atom": 1.48, "Hall_mobility_for_each_nm_of_path_cm2_V_s": 0.687}, "r²SCAN with spin–orbit coupling": {"sign": "as of holes", "Hall_density_1e22_per_cm3": 14.3, "Hall_density_per_atom": 1.96, "Hall_mobility_for_each_nm_of_path_cm2_V_s": 0.502}}, "by_band_in_r²SCAN_for_equal_paths": {"about": "The bands near the Fermi level, upwards in energy, but for those with next to no part. Two that a screw axis sticks together on a face of the zone count as one.", "bands": [{"percent_of_the_conductivity": 15.7, "part_of_the_mean_Hall_coefficient_1e-10_m3_C": 0.272}, {"percent_of_the_conductivity": 39.2, "part_of_the_mean_Hall_coefficient_1e-10_m3_C": 0.4}, {"percent_of_the_conductivity": 45.1, "part_of_the_mean_Hall_coefficient_1e-10_m3_C": -0.272}]}, "magnetoresistance": {"about": "The rise of the resistivity in a field, in % and to no finer than 0.001, for equal paths. It depends only on the field times the path. A mean is over fields and currents along x, y and z. These values have no lab check.", "transverse_mean": {"r²SCAN": {"100 T nm": 0.38, "1000 T nm": 15.0}, "PBEsol": {"100 T nm": 0.38, "1000 T nm": 16.0}, "LAK": {"100 T nm": 0.36, "1000 T nm": 14.0}, "HSE06": {"100 T nm": 0.35, "1000 T nm": 14.0}, "r²SCAN with spin–orbit coupling": {"100 T nm": 0.24, "1000 T nm": 13.0}}, "longitudinal_mean": {"r²SCAN": {"100 T nm": 0.29, "1000 T nm": 11.0}, "PBEsol": {"100 T nm": 0.3, "1000 T nm": 11.0}, "LAK": {"100 T nm": 0.29, "1000 T nm": 11.0}, "HSE06": {"100 T nm": 0.28, "1000 T nm": 11.0}, "r²SCAN with spin–orbit coupling": {"100 T nm": 0.19, "1000 T nm": 9.8}}}, "Fermi_surface": {"r²SCAN": {"rho_lambda_1e-16_ohm_m2": 8.28, "mean_speed_1e5_m_s": 9.59, "ballistic_conductance_1e15_S_m2": {"(001)": 0.915, "(110)": 0.895, "(111)": 0.902}}, "PBEsol": {"rho_lambda_1e-16_ohm_m2": 8.09, "mean_speed_1e5_m_s": 9.01, "ballistic_conductance_1e15_S_m2": {"(001)": 0.941, "(110)": 0.914, "(111)": 0.92}}, "LAK": {"rho_lambda_1e-16_ohm_m2": 8.43, "mean_speed_1e5_m_s": 9.81, "ballistic_conductance_1e15_S_m2": {"(001)": 0.892, "(110)": 0.882, "(111)": 0.886}}, "HSE06": {"rho_lambda_1e-16_ohm_m2": 8.41, "mean_speed_1e5_m_s": 11.0, "ballistic_conductance_1e15_S_m2": {"(001)": 0.9, "(110)": 0.881, "(111)": 0.892}}, "r²SCAN with spin–orbit coupling": {"rho_lambda_1e-16_ohm_m2": 8.67, "mean_speed_1e5_m_s": 8.98, "ballistic_conductance_1e15_S_m2": {"(001)": 0.86, "(110)": 0.859, "(111)": 0.871}}}, "at_0_K": {"Hall_coefficient_1e-10_m3_C": {"r²SCAN": {"equal_mean_free_paths": 0.4, "equal_relaxation_times": 1.06}}, "largest_change_of_a_component_with_finer_meshes_and_sheets_in_r²SCAN": {"equal_mean_free_paths": {"1e-10_m3_C": 0.0, "percent_of_the_largest_component": 0.0}, "equal_relaxation_times": {"1e-10_m3_C": 0.0, "percent_of_the_largest_component": 0.0}}}, "copper_calculated_likewise": {"Hall_coefficient_at_295_K_1e-10_m3_C": {"with_the_phonons'_scattering": {"r²SCAN": -0.399, "PBEsol": -0.389, "RPBE": -0.477}, "equal_mean_free_paths": {"r²SCAN": -0.357, "PBEsol": -0.358, "LAK": -0.35, "HSE06": -0.375}, "equal_relaxation_times": {"r²SCAN": -0.452, "PBEsol": -0.453, "LAK": -0.444, "HSE06": -0.472}}, "transverse_magnetoresistance_at_100_T_nm_percent": {"r²SCAN": 0.027, "PBEsol": 0.027, "LAK": 0.027, "HSE06": 0.028}}, "structure_in_r²SCAN": {"conventional_cell": {"lengths_A": [6.028, 6.028, 6.028], "angles_deg": [90.0, 90.0, 90.0]}, "primitive_vectors_A": [[0.0, 3.014, 3.014], [3.014, 0.0, 3.014], [3.014, 3.014, 0.0]], "fractional_sites": [["Li", 0.0, 0.0, 0.0], ["Ir", 0.5, 0.5, 0.5], ["Ga", 0.25, 0.25, 0.25], ["Ga", 0.75, 0.75, 0.75]]}, "notes_on_the_results": {"doubts": ["In HSE06 the program warned of a possible lower state, with a gap or unpaired spins, though true metals can get that warning too. None was searched for."]}, "run_times": ["r²SCAN relaxation of the crystal, with a search for lower electronic states, in our DFT code (4 atoms): 26 s on 32 vCPUs (Intel Xeon).", "r²SCAN Fermi sheets at 295 K, with their orbits in a magnetic field, in our DFT code (4 atoms): 360 s on 16 vCPUs (AMD EPYC 9755).", "r²SCAN Fermi sheets at 0 K, with their orbits in a magnetic field, in our DFT code, 2 runs (4 atoms): 20 to 38 s each on 16 vCPUs (AMD EPYC 9755, Intel Xeon).", "PBEsol Fermi sheets at 295 K, with their orbits in a magnetic field, in our DFT code (4 atoms): 137 s on 16 vCPUs (AMD EPYC 9755).", "LAK Fermi sheets at 295 K, with their orbits in a magnetic field, in our DFT code (4 atoms): 80 s on 16 vCPUs (Intel Xeon).", "HSE06 Fermi sheets at 295 K, with their orbits in a magnetic field, in our DFT code (4 atoms): 175 s on 16 vCPUs (Intel Xeon).", "r²SCAN with spin–orbit coupling Fermi sheets at 295 K, with their orbits in a magnetic field, in our DFT code (4 atoms): 41 s on 16 vCPUs (AMD EPYC).", "r²SCAN phonons and their Hall coefficient, in our DFT code (4 atoms): 416 s on 32 vCPUs (Intel Xeon).", "PBEsol relaxation of the crystal, with a search for lower electronic states, in our DFT code (4 atoms): 19 s on 32 vCPUs (AMD EPYC).", "PBEsol phonons and their Hall coefficient, in our DFT code (4 atoms): 194 s on 32 vCPUs (AMD EPYC).", "RPBE relaxation of the crystal, with a search for lower electronic states, in our DFT code (4 atoms): 54 s on 32 vCPUs (AMD EPYC).", "RPBE phonons and their Hall coefficient, in our DFT code (4 atoms): 215 s on 32 vCPUs (Intel Xeon)."]}